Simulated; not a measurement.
{"formula": "Ca2Ag4In3", "space_group": "Cmce", "property": "plasma frequency and Fermi velocity", "method": {"name": "r²SCAN", "program": "The DFT code and BoltzTraP2 26.3.1", "known_error": "In our tests on 28 metals, its plasma frequencies missed the measured ones by 13% in the median and were mostly too high, most of all in the magnets Fe and FeSn, at 1.7 and 2.6 times the measured."}, "notes": ["BoltzTraP2 interpolated the bands from 4232 irreducible k-points. The sums over the Fermi surface are at 300 K, without spin–orbit coupling. The plasma frequency is Drude's, unscreened. All electrons are taken to have one mean free path λ, which isn't calculated. Correlations that make electrons heavier are left out."], "structure": {"cell": {"a": 6.078, "b": 17.296, "c": 7.859}, "sites": [["Ca", "8f", 0, 0.0977, 0.3969], ["Ag", "8e", 0.25, 0.4254, 0.25], ["Ag", "8f", 0, 0.164, 0.012], ["In", "4a", 0, 0, 0], ["In", "8e", 0.25, 0.2582, 0.25]], "relaxed_in": "r²SCAN", "starting_structure": "a calculated one from the Alexandria database"}, "values": {"plasma_frequency_eV": 4.61, "rms_fermi_velocity_1e5_m_per_s": 7.07, "resistivity_times_mean_free_path_1e-16_ohm_m2": 17.4, "lowest_plasma_frequency_eV": 4.53, "highest_plasma_frequency_eV": 4.71, "resistivity_times_mean_free_path_along_best_axis_1e-16_ohm_m2": 16.3, "resistivity_times_mean_free_path_along_worst_axis_1e-16_ohm_m2": 18.0}, "ground_state": {"method": "r²SCAN", "program": "dft", "energy_above_hull_meV_per_atom": 45, "magnetic_order": "none"}, "notes_on_the_results": {"notes": ["The plasma frequency is 4.71 eV along c, 4.59 along b and 4.53 along a, with a root mean square of 4.61. On their own k-mesh, these sums have 0.37 states per eV and atom at the Fermi level.", "The resistivity times λ is 16.3 × 10⁻¹⁶ Ω m² along c, 17.9 along b and 18.0 along a, with a harmonic mean of 17.4."]}, "run_times": {"this_property": ["r²SCAN single point with band energies, 17 runs (18 atoms, 120 k-points): from 12 s (bands at 42 k-points) to 2.2 min (bands at 787 k-points) on 16 vCPUs, summing to 22 min.", "BoltzTraP2, band interpolation and Boltzmann transport, 5 runs (18 atoms, 10 bands): from 3 s (42 irreducible k-points) to 19 s (1,575 irreducible k-points) on 4 vCPUs (AMD EPYC), summing to 42 s.", "BoltzTraP2, band interpolation and Boltzmann transport (18 atoms, 10 bands, 4,232 irreducible k-points): 66 s on 32 vCPUs (Intel Xeon).", "Together these used 6.6 vCPU-hours."]}}